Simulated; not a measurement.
{"series": "A free film of a compound in the phase non-polar orthorhombic (Pbcn) with (111) faces, 5 layers of cations thick, with its lattice free, bare", "what_changes": "the compound", "about": "These values are gathered from the members' own records, and the series may have further members that aren't given here. A pair of members is compared in the methods that have both. The methods disagree on it if two put it in opposite orders, each by more than any stated margin, and it's otherwise too close to tell if one is within that margin. Signs are counted likewise. A percentage is null where the mean size is within the margin. Agreement between methods doesn't show that they're right.", "quantities": [{"quantity": "the film's energy over the compound's usual crystal, in meV per cation", "methods_and_checks": ["Single points, in VASP unless another code is named, on r²SCAN+rVV10 structures that the learned potential PET-MAD searched, at 0 K with static nuclei. One-shot HSE06 is HSE06's energy and levels on r²SCAN+rVV10's orbitals, without self-consistency. r²SCAN+rVV10's bare surface energies, as means over Wulff shapes, against 17 measured on oxides, nearly all by calorimetry on powders: 28% off on average (our mark is 25%), and 7 are too large in size; the changes between them are 79% off (mark 50%), and 37 of 49 go the right way. This missed our marks. The measurements disagree too: monoclinic ZrO2 has 3.45 J/m² by its heat of solution (Radha et al., 2009), and 1.93 by that of adsorbing water (Drazin and Castro, 2015). r²SCAN+rVV10's shifts of the outer atoms, against 18 from diffraction on TiO2, Al2O3, MgO and ZnO: 64% off on average (our mark is 40%), and 12 are too large in size; 16 of 18 have the right sign. This missed our marks. A search with twice the effort, from another seed, found a lower form, by over 0.02 J/m², in 0 of 40 bare films that keep their phase. The largest gain was 0.00 J/m², or 0% of their mean surface energy. The records give the forms so found, but a film with no such start may have missed as much."], "members": [{"member": "HfO2", "note": "It has left its phase, as it was cut, and its middle fits the monoclinic (P2₁/c) crystal.", "r²SCAN+rVV10": 505.8, "r²SCAN": 436.0, "PBEsol": 408.4, "LDA": 467.9, "one-shot HSE06": 391.4}, {"member": "ZrO2", "note": "It has left its phase, as it was cut. ZrO2's free Pbcn crystal isn't quite a minimum in r²SCAN+rVV10. ", "r²SCAN+rVV10": 392.1, "r²SCAN": 344.6, "PBEsol": 312.7, "LDA": 354.0, "one-shot HSE06": 316.5}, {"member": "Hf0.5Zr0.5O2", "note": "It has left its phase, as it was cut.", "r²SCAN+rVV10": 413.1, "r²SCAN": 364.2, "PBEsol": 331.4, "LDA": 373.1, "one-shot HSE06": 333.1}], "agreement": {"margin": 3.0, "all methods": {"on_each_member's_sign": {"agree": 3, "disagree": 0}, "on_each_pair's_order": {"agree": 3, "disagree": 0}}, "r²SCAN against r²SCAN+rVV10": {"on_each_member's_sign": {"agree": 3, "disagree": 0}, "on_each_pair's_order": {"agree": 3, "disagree": 0}, "mean_difference": -55.4, "mean_absolute_difference_as_percent_of_the_mean_size": 12.7, "mean_absolute_difference_in_changes_between_members_as_percent_of_their_mean_size": 19.6}, "PBEsol against r²SCAN+rVV10": {"on_each_member's_sign": {"agree": 3, "disagree": 0}, "on_each_pair's_order": {"agree": 3, "disagree": 0}, "mean_difference": -86.2, "mean_absolute_difference_as_percent_of_the_mean_size": 19.7, "mean_absolute_difference_in_changes_between_members_as_percent_of_their_mean_size": 15.8}, "LDA against r²SCAN+rVV10": {"on_each_member's_sign": {"agree": 3, "disagree": 0}, "on_each_pair's_order": {"agree": 3, "disagree": 0}, "mean_difference": -38.7, "mean_absolute_difference_as_percent_of_the_mean_size": 8.8, "mean_absolute_difference_in_changes_between_members_as_percent_of_their_mean_size": 1.8}, "one-shot HSE06 against r²SCAN+rVV10": {"on_each_member's_sign": {"agree": 3, "disagree": 0}, "on_each_pair's_order": {"agree": 3, "disagree": 0}, "mean_difference": -90.0, "mean_absolute_difference_as_percent_of_the_mean_size": 20.6, "mean_absolute_difference_in_changes_between_members_as_percent_of_their_mean_size": 34.1}}}, {"quantity": "the film's gap, in eV", "methods_and_checks": ["Single points, in VASP unless another code is named, on r²SCAN+rVV10 structures that the learned potential PET-MAD searched, at 0 K with static nuclei. One-shot HSE06 is HSE06's energy and levels on r²SCAN+rVV10's orbitals, without self-consistency. The crystals' ionisation energies in HSE06, one-shot or self-consistent, against 9 from photoemission on oxides and GaN: 7% off on average (our mark is 10%), and 3 are too large in size; the changes between them are 71% off (mark 50%), and 24 of 27 go the right way. This missed our marks. A search with twice the effort, from another seed, found a lower form, by over 0.02 J/m², in 0 of 40 bare films that keep their phase. The largest gain was 0.00 J/m², or 0% of their mean surface energy. The records give the forms so found, but a film with no such start may have missed as much. One-shot gaps are wider than self-consistent ones by 10% in TiO2, 32% in CeO2, and within 5% of them in our other compounds that had both."], "members": [{"member": "HfO2", "note": "It has left its phase, as it was cut, and its middle fits the monoclinic (P2₁/c) crystal.", "r²SCAN+rVV10": 4.58, "one-shot HSE06": 5.8}, {"member": "ZrO2", "note": "It has left its phase, as it was cut. ZrO2's free Pbcn crystal isn't quite a minimum in r²SCAN+rVV10. ", "r²SCAN+rVV10": 4.45, "one-shot HSE06": 5.68}, {"member": "Hf0.5Zr0.5O2", "note": "It has left its phase, as it was cut.", "r²SCAN+rVV10": 4.57, "one-shot HSE06": 5.78}], "agreement": {"margin": 0.05, "one-shot HSE06 against r²SCAN+rVV10": {"on_each_member's_sign": {"agree": 3, "disagree": 0}, "on_each_pair's_order": {"agree": 2, "disagree": 0, "too_close_to_tell": 1}, "mean_difference": 1.22, "mean_absolute_difference_as_percent_of_the_mean_size": 26.9, "mean_absolute_difference_in_changes_between_members_as_percent_of_their_mean_size": 15.4}}}, {"quantity": "the mean strain of the free lattice, in per cent", "methods_and_checks": ["Single points, in VASP unless another code is named, on r²SCAN+rVV10 structures that the learned potential PET-MAD searched, at 0 K with static nuclei. One-shot HSE06 is HSE06's energy and levels on r²SCAN+rVV10's orbitals, without self-consistency. It hasn't been checked against measurements. A search with twice the effort, from another seed, found a lower form, by over 0.02 J/m², in 0 of 40 bare films that keep their phase. The largest gain was 0.00 J/m², or 0% of their mean surface energy. The records give the forms so found, but a film with no such start may have missed as much."], "members": [{"member": "HfO2", "note": "It has left its phase, as it was cut, and its middle fits the monoclinic (P2₁/c) crystal.", "r²SCAN+rVV10": -0.54}, {"member": "ZrO2", "note": "It has left its phase, as it was cut. ZrO2's free Pbcn crystal isn't quite a minimum in r²SCAN+rVV10. ", "r²SCAN+rVV10": -9.7}, {"member": "Hf0.5Zr0.5O2", "note": "It has left its phase, as it was cut.", "r²SCAN+rVV10": -10.25}]}]}